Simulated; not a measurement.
{"film": "TiSi2", "face": "C54-TiSi₂(131)", "precursor": "TiCpCl3", "co_reactants": ["SiH3N(CH3)2"], "abbreviations": {"CpH": "cyclopentadiene, C5H6", "Cp": "cyclopentadienyl, C5H5"}, "about": "A calculated cycle of thermal atomic layer deposition (ALD), in growth on one face of the film itself, so it says nothing of nucleation on another material. Its values are calculated, and use a measurement only where they say so. The precursor and the process may never have been tried, and volatility wasn't calculated. * marks an adsorbed species, (g) a gas and (s) a solid. Formulas show which atoms are joined, and no multiple bonds.", "caveat": "In rev-vdW-DF2's tests of this slab with Cl, CO and an adatom, a finer k-mesh than the energies' moved an energy of adsorption by up to 0.01 eV (0.8%), a wider cell (where the site was the same) by 0.008 eV (0.5%), and more held layers by 0.01 eV (0.7%), where the percentages are of those energies' mean size. By rev-vdW-DF2's static energies this ending would take up more Si even at the film's Si-poor limit, so a lone fragment here binds to a face that would probably be partly covered. The film is taken to be this form of the crystal, though it may grow in another, or be amorphous.", "series": ["Thermal ALD on C54-TiSi₂(131) with SiH3N(CH3)2, in which the metal's precursor changes", "Thermal ALD on C54-TiSi₂(131) from TiCpCl3, in which the co-reactant changes", "Thermal ALD from TiCpCl3 and SiH3N(CH3)2, in which the film or its face changes"], "conditions": "TiCpCl3 at 10 Pa for 2 s, then SiH3N(CH3)2 at 100 Pa for 10 s, each followed by 5 s in vacuum.", "method": {"slab": "The slab was cut from the crystal at rev-vdW-DF2's lattice (a = 4.805, b = 8.267, c = 8.541 Å), and is 7.5 Å thick, with its lowest 50% of atoms held and Si and Ti outermost. In rev-vdW-DF2 its surface energy is 10% above that of the lowest face that was tried, (111), at chemical potentials midway between those of the film's equilibria with its two neighbouring solids.", "dft": "Plane-wave PAW DFT in our DFT code. Each adsorbed fragment and each step was calculated alone on a slab about 11 to 14 Å wide. Learned potentials proposed poses and paths, and rev-vdW-DF2 gave the structures and the adsorbates' harmonic vibrations. r²SCAN+rVV10, optB88-vdW and RPBE are single points on those. optB88-vdW is close kin to rev-vdW-DF2, so their agreement shows little. RPBE has no dispersion, and can leave a molecule unbound on those structures, which acts as a false barrier to its landing, so its kinetics means little for bulky precursors.", "network": "The steps were listed by rule: the loss of each ligand, the scissions of small fragments, chosen transfers of H and of ligands, and the ways to volatile products. A step outside that list may be faster. A metal complex or silane that any of our cycles doses is taken only in the pose in which it lands, even where a step makes it on the face. Some have a form that is lower by 0.2 to about 2 eV, so such a step can be far too slow. A larger ligand breaks down only by the one or two routes that a rough search with the learned potential PET-MAD found easiest, and takes H in one order. That choice matters: for one Ru precursor, adding other cycles' carbon fragments cut the growth 7 to 600 times, and the precursor's own deposition thousands of times.", "rates": "Harmonic transition-state theory, on the adsorbates' own modes less a saddle's lowest, with those under 50 cm⁻¹ raised to that, and ideal gases with their full entropy. There's no tunnelling, and equivalent paths count once. Diffusion and a molecule's landing in its adsorbed state are assumed to have no barrier. An atom joins or leaves a solid, with no barrier, as a bare adatom. On a flat face a lone one usually lies well above the solid, so the last ligand may leave more easily at a real step or island. A metal atom can also do so with one of the face's O, as at a kink, and in a further run with one halogen. Either can give etching, which may or may not be real. Where DFT's layers of a compound film's own elements, or of Al or Zn, gather into islands, atoms also pass straight between those and the solids, which can speed etching as well as growth, though a step's values are a lone adatom's. Other atoms first have to leave theirs.", "simulation": "Our own mean-field rate equations, with 15 sites a nm² and nothing fitted to measurements, ran from the clean face for up to 100 cycles. Residues can go on building up for thousands, so even a growth that isn't marked as still changing may later fall, or stop. By-products never return, one with a metal, Si or B but no C or H leaves no faster than its vapour pressure in that functional allows (where it isn't also a reactant, and the calculated solids and 100 Pa of O2 can make it up; RPBE's is often many powers of ten above the others', and can give false etching), and the face keeps its structure. In a cycle, residues stay on top and block the face, and a solid that their chemical potentials favour is only noted. The precursor was also run by itself, on the steps that all its cycles on this face share, and once more with its metal's carbides, nitrides, oxides and phosphides free to grow and one atomic layer of the film within reach. Any carbon of its own can also become graphite, with no barrier, in a third such run, and in no other. In those three its own O, and its N except on a nitride, are crowded as its other fragments are. No other solid has a surface of its own, so the model can miss the growth of an oxide that ends a real window. The cycles ended sooner only where they repeated exactly, or were very slow to integrate. Any others are marked as still changing if their deposit varied by over 5% plus 0.005 atoms a nm² in the last 30, unless they swing. A swing's mean can depend on the time steps. The metal and each calculated compound of the film's two elements can grow, with no barrier to nucleation or to mixing, though a bare metal atom reaches a compound only through its pure solid, and one atomic layer of the earlier film can react in each cycle, or in the whole of a reactant's run by itself. Many windows rest on that depth. Si or B that nothing takes up stays adsorbed, so its dose limits itself by assumption. Bare foreign adatoms that are under 1e-20 a site name no solid, unless the face also holds islands of them, or bare carbon chains.", "crowding": "A fragment's binding weakens as in DFT's layers of it, or of one with the same two or more atoms other than H, and steeply beyond the densest, which a small cell can make too sharp for a large ligand. Any other, and NH3, is raised by the layer's spreading pressure times its van der Waals footprint, and if it's volatile by at most its binding. Any attraction in DFT's layers is left out, unless single atoms gather into islands. A gas with a calculated vapour pressure counts as volatile above 1e-4 Pa, a sharp switch that can itself start or stop the growth. Only this cycle's own layers lend their curves, so another cycle on this face may crowd the same fragment differently. A molecule that may lie on top of the layer takes almost no room, so one that evaporates slowly can pile up past a layer. A metal complex's saddle is raised as its reactants are, and any other by the mean of its two sides. There are no hydrogen bonds between unlike species, so NH3 and H2O are hindered too much. In 5678 of our rev-vdW-DF2 calculations of a fragment or a saddle in a layer of another, made after this rule was chosen, the mean rise was 0.52 eV, and 0.80 eV by this rule, whose mean error was 0.50 eV (77% of the rises' mean size). 40% of those layers were of O, CO, Cl or F, and 75% on pure metals. A full layer can jam, since a step's products need their whole size in it, which can give a false lack of growth. Growth can be very sensitive to those sizes: making one residue 7% smaller cut one cycle's a hundredfold, and giving fragments that differ only in H their own sizes, in place of one, moved some onsets by over 200 K, in several functionals alike. The model also assumes that H crowds only H, that bare metal atoms crowd only each other, that a co-reactant's own O, N, halogen, Si, B, Al or Zn species crowd only each other (but for O beside a halide or oxide precursor), and that all the rest crowd each other. In DFT's layers those groups do crowd each other. The assumption stands in for a real layer's defects and for reactions on top of it, so the groups' amounts can add up to more than a real face holds. One further run has a single group. Where a layer was calculated in two cells, and its lone fragment binds more strongly in the wider one than in the narrower, that gain is left out, as is any smaller repulsion."}, "checks_against_measurements": ["This model missed our pass mark against published processes (70% of each outcome right, and temperatures within 50 K, better than guessing their median and 75% in order). So did an earlier version, whose cases guided its changes. It ran at its own doses, on flat faces, and is fitted to no case, but wasn't built blind to any. Growth counted, self-limited or not, at any temperature that the paper tried, unless one foreign solid stayed favoured. The figures are rev-vdW-DF2's. Its new cases are too few for a pass. Of 6 processes that grew the metal, it grew it in 3, but all of those are just old cases with one more dose. In 6 that grew an oxide or a nitride, it grew no metal, but nothing else either. For 7 precursors, its temperatures of decomposition were a mean 219 K from the published ones (42% of the absolute temperature; +162 K with its sign), or 120 K (23%; +40 K) if their carbon can become graphite, against 85 K for guessing their median. Many of the published ones are only upper bounds, and one is disputed. On the old cases, which are no test of the changes, it grew the metal in 19 of the 24 that did (RPBE in 4, and rev-vdW-DF2 in 2 if every adsorbate crowds every other), and wrongly in 3 of the 11 that didn't. It was off by 78 K (16%; +58 K) in 18 lowest reported temperatures of growth, against 47 K for guessing, and by 267 K (50%; +255 K) in 8 of decomposition, or 126 K (24%; +37 K) with graphite, against 86 K. Temperatures outside 50 to 650 °C count as those ends, and without graphite 9 of the 15 precursors didn't decompose below 650 °C. Most of the processes that grew the metal burn the ligands of Ru, Rh or Ir, and none confirms the model's growth from a chloride, or of a silicide or an aluminide.", "The model also missed our pass mark on published processes for Co, Cu, Ni, Pt, W and four nitrides, with no silicide or aluminide among them. They were listed beforehand, but the model was then changed after runs on closely related cycles, and a few weren't calculated. In rev-vdW-DF2 it grew the metal in 13 of 15 that did (7 if every adsorbate crowds every other, and 4 in RPBE), though two of those were only a Cu precursor's own decomposition. The count stayed at 13 until more of nitrogen's steps were added, which made it 14, but that came after these results had been seen, so the gain is no test. It grew the metal in just 2 of 12 more that had been set aside as poorer tests. It grew a conducting nitride in 2 of 10 that did, and only from 450 °C. Of 28 that gave an oxide, another nitride or nothing, it wrongly grew the conductor in 11 (4 with that crowding), and nothing in 14. With O₂ or O₃ as the only co-reactant, all 12 processes of Co, Cu, Ni and W really gave oxides, but it gave the metal in 7. It was off by a mean 122 K (23% of the absolute temperature; +89 K with its sign) in 11 lowest reported temperatures of growth, most of all on the nitrides, against 79 K for guessing their median. In 11 temperatures of decomposition, many only bounds and none on Cu or Ni, it was off by 264 K (51%; +264 K), or 135 K (26%; +84 K) with graphite, against 66 K. Those figures count as 650 °C the 2 that didn't grow below that, and the 7 that didn't decompose (1 with graphite).", "Against the tabulated enthalpies of 26 whole reactions of 12 precursors (halides, carbonyls and RuO₄), for each molecule of precursor, the mean absolute error was 1.57 eV (47% of the mean size) in rev-vdW-DF2, 1.59 (47%) in r²SCAN+rVV10, 1.94 (57%) in optB88-vdW and 1.76 (52%) in RPBE. Every one was too far uphill in every method, so the methods' spread doesn't show this error. VASP repeated three of them in all but RPBE, and was a further 0.05 to 0.36 eV uphill (2% to 13% of the error). In rev-vdW-DF2, 93 differences between them of over 0.3 eV (5.1 on average) were 15% off, and 95% had the right sign. So rev-vdW-DF2 missed our pass mark (0.5 eV and 15%). For 3 that burn two precursors' ligands, the mean absolute error was 5.53 eV (8.9% of the mean size) in rev-vdW-DF2, 4.46 (7.1%) in r²SCAN+rVV10, 5.67 (9.1%) in optB88-vdW and 4.88 (7.8%) in RPBE. So rev-vdW-DF2 missed our pass mark (the same).", "Against 15 barriers of small molecules on Ru, Rh, Ir and NiAl, derived from measurements (three are those of functionals that match molecular beams, one of them RPBE), the mean absolute error was 0.41 eV (46% of the mean size) in rev-vdW-DF2, 0.50 (55%) in r²SCAN+rVV10, 0.35 (39%) in optB88-vdW and 0.16 (18%) in RPBE. On average rev-vdW-DF2 put the 7 from the gas 0.56 eV (77%) too low, the 5 splittings on the surface 0.29 eV (31%) too low and the 3 recombinations 0.28 eV (22%) too high. In rev-vdW-DF2, 29 differences between them of over 0.2 eV (0.87 on average) were 58% off, and 86% had the right sign. So rev-vdW-DF2 missed our pass mark (0.2 eV and 25%, with differences under 50% off and 85% right in sign). RPBE met it. Trends between faces are barely tested. No measured case had a halogen, a precursor or a large ligand, or was on Mo or a silicide.", "Against 9 binding energies of H, O and small molecules on Ru, Rh and Ir, derived from measurements, the mean absolute error was 0.33 eV (29% of the mean size) in rev-vdW-DF2, 0.49 (43%) in r²SCAN+rVV10, 0.33 (29%) in optB88-vdW and 0.29 (25%) in RPBE. In rev-vdW-DF2, all of them were too strong. RPBE's error is mostly that of NH₃ and two alkanes, which it binds too weakly or not at all. In rev-vdW-DF2, 7 differences between them of over 0.2 eV (0.61 on average) were 25% off, and 100% had the right sign. So rev-vdW-DF2 missed our pass mark (0.2 eV and 25%, with differences under 50% off and 85% right in sign). Trends between faces are barely tested. No measured case had a halogen, a precursor or a large ligand, or was on Mo or a compound."], "this_network": {"fragments": 108, "steps": {"with a saddle": 154, "with no saddle on their lowest proposed path": 3, "with an estimated top": 3, "dropped, since a fragment of theirs falls apart by itself": 3, "left out for want of a value": 2}, "layers": 19, "left_out": ["TiCpCl3* + H* → TiCpCl2* + HCl*", "SiCl* + H* → HCl* + Si*"]}, "how_steps_are_given": "Each functional's list is the reaction energy and the barrier (electronic, in eV), and log10 of the rate constant per second at 200, 300 and 400 °C. All are for the bare face, and count from reactants that lie apart, so crowding changes them. A rate is the constant times each reactant's coverage, and a landing's is for one site at its dose's pressure. The bonds and the prefactor are rev-vdW-DF2's, and the prefactor goes with the electronic barrier at 300 °C. The lists of fastest steps rank only scissions, chosen transfers and desorption, and not additions or most other reverse steps, which may be faster.", "cycle": {"simulation": "rev-vdW-DF2's at 400 °C", "outcome": "no growth of TiSi2, with solid SiC favoured", "route": "A closed route for one unit of film, which doesn't run at any useful rate. It's pieced together from the commonest steps in any of that simulation's cycles, with a preference for taking up a co-reactant and for ordinary by-products.", "net": {"reaction": "TiCpCl3(g) + 7/2 SiH3N(CH3)2(g) → TiSi2(s) + CpH(g) + 7/2 CH3NCH2(g) + 3/2 SiCl2(g) + 13/2 H2(g)", "electronic energy, and free energy at 200, 300 and 400 °C with each gas at 1 bar, in eV": {"rev-vdW-DF2": [7.68, 1.91, 0.89, -0.13], "r²SCAN+rVV10": [9.01, 3.25, 2.23, 1.2], "optB88-vdW": [8.16, 2.39, 1.37, 0.34], "RPBE": [6.87, 1.11, 0.09, -0.94]}, "agreement": "The functionals agree on the sign at 300 °C, where they differ by up to 2.14 eV, or 187% of its mean size.", "by_other_methods": {"about": "Enthalpy at 298 K, partly from measurement. The gases and the solid's free atoms are in each method, in Gaussians, with rev-vdW-DF2's vibrations. The atoms condense by their elements' measured enthalpies of sublimation (CRC Handbook, 2000), and a compound forms from its elements in rev-vdW-DF2. It has no spin–orbit coupling, whose lowering of a heavy atom would put deposition further downhill. No rate or simulation uses it. Against the tabulated enthalpies of 12 reductions of gaseous halides and oxides by H₂, the mean absolute error was 0.46 eV (20% of the mean size) in ωB97M-V, 0.55 (23%) in ωB97M(2) and 0.35 (15%) in CCSD(T). So ωB97M-V missed our pass mark (0.5 eV and 15%). On the 26 reactions by which the slabs' methods were checked, the mean absolute error was 0.72 eV (21% of the mean size) in ωB97M-V, 0.85 (25%) in ωB97M(2) and 0.32 (9.4%) in CCSD(T). On the 3 that burn ligands, the mean absolute error was 1.68 eV (2.7% of the mean size) in ωB97M-V, 1.68 (2.7%) in ωB97M(2) and 0.32 (2.1%) in CCSD(T) (on the 1 that gave a value). No scored case had Rh or Ir.", "enthalpy_at_25_°C_eV": {"CCSD(T)": 7.08, "ωB97M-V": 6.71, "ωB97M(2)": 7.33}}}, "doses": [{"dose": "TiCpCl3", "sum": "TiCpCl3(g) + 9/2 Si* → TiSi2(s) + cyclo[CH(Si)CHCHCHCH]* + 3/2 SiCl2(g)", "steps": [{"step": "TiCpCl3(g) → TiCpCl3*", "rev-vdW-DF2": [-2.83, 0.0, 3.7, 3.7, 3.7], "r²SCAN+rVV10": [-2.91, 0.0, 3.7, 3.7, 3.7], "optB88-vdW": [-2.86, 0.0, 3.7, 3.7, 3.7], "RPBE": [-0.94, 0.0, 3.7, 3.7, 3.7]}, {"step": "TiCpCl3* → TiCpCl2* + Cl*", "rev-vdW-DF2": [-1.48, 0.01, 12.2, 12.2, 12.2], "r²SCAN+rVV10": [-1.58, 0.0, 12.3, 12.3, 12.3], "optB88-vdW": [-1.52, 0.03, 12.0, 12.0, 12.1], "RPBE": [-1.76, 0.01, 12.1, 12.1, 12.1], "bonds_at_the_saddle": "Ti–Cl 2.79 Å", "log10_prefactor": 12.2}, {"step": "TiCpCl2* → TiCl2* + (Cp)*", "note": "Its top is the highest of several saddles.", "rev-vdW-DF2": [-0.27, 1.24, 0.4, 2.6, 4.2], "r²SCAN+rVV10": [-0.16, 1.31, -0.4, 2.0, 3.7], "optB88-vdW": [-0.22, 1.23, 0.4, 2.7, 4.3], "RPBE": [-0.14, 1.33, -0.6, 1.8, 3.5], "bonds_at_the_saddle": "Ti–C 3.28 Å", "log10_prefactor": 13.5}, {"step": "(Cp)* + Si* → cyclo[CH(Si)CHCHCHCH]*", "rev-vdW-DF2": [1.1, 1.2, -0.1, 2.1, 3.6], "r²SCAN+rVV10": [1.03, 1.17, 0.2, 2.3, 3.8], "optB88-vdW": [1.08, 1.2, -0.1, 2.1, 3.6], "RPBE": [0.96, 1.16, 0.3, 2.4, 3.9], "bonds_at_the_saddle": "Si–C 2.02 Å", "log10_prefactor": 12.6}, {"step": "TiCl2* → TiCl* + Cl*", "rev-vdW-DF2": [0.85, 1.15, 0.5, 2.7, 4.2], "r²SCAN+rVV10": [0.92, 1.27, -0.7, 1.6, 3.3], "optB88-vdW": [0.84, 1.16, 0.4, 2.6, 4.1], "RPBE": [0.79, 1.19, 0.1, 2.3, 3.9], "bonds_at_the_saddle": "Ti–Cl 3.40 Å", "log10_prefactor": 12.8}, {"step": "TiCl* → Ti* + Cl*", "rev-vdW-DF2": [0.63, 0.82, 3.6, 5.2, 6.2], "r²SCAN+rVV10": [0.68, 0.88, 3.0, 4.7, 5.8], "optB88-vdW": [0.6, 0.81, 3.7, 5.2, 6.3], "RPBE": [0.62, 0.87, 3.2, 4.8, 5.9], "bonds_at_the_saddle": "Ti–Cl 5.00 Å", "log10_prefactor": 12.4}, {"step": "Cl* + Si* → SiCl*", "times": "3/2", "rev-vdW-DF2": [1.02, 1.03, 1.0, 3.0, 4.3], "r²SCAN+rVV10": [0.97, 0.98, 1.5, 3.3, 4.6], "optB88-vdW": [1.07, 1.07, 0.5, 2.6, 4.0], "RPBE": [0.91, 0.93, 2.1, 3.8, 5.1], "bonds_at_the_saddle": "Si–Cl 2.11 Å", "log10_prefactor": 12.0}, {"step": "SiCl* + Cl* → SiCl2*", "times": "3/2", "rev-vdW-DF2": [0.21, 0.23, 9.3, 9.7, 10.0], "r²SCAN+rVV10": [0.21, 0.23, 9.2, 9.7, 10.0], "optB88-vdW": [0.27, 0.27, 8.8, 9.3, 9.7], "RPBE": [0.42, 0.43, 7.2, 8.0, 8.5], "bonds_at_the_saddle": "Si–Cl 2.56 Å", "log10_prefactor": 11.7}, {"step": "SiCl2* → SiCl2(g)", "times": "3/2", "rev-vdW-DF2": [3.43, 3.43, -18.3, -12.2, -7.9], "r²SCAN+rVV10": [3.86, 3.86, -23.0, -16.0, -11.1], "optB88-vdW": [3.34, 3.34, -17.4, -11.4, -7.2], "RPBE": [2.53, 2.53, -8.8, -4.3, -1.1], "log10_prefactor": 18.0}, {"step": "Ti* → Ti(s)", "reaction_energy_eV": {"rev-vdW-DF2": -0.28, "r²SCAN+rVV10": -0.21, "optB88-vdW": -0.27, "RPBE": -0.27}}, {"step": "1/2 Ti(s) + Si* → 1/2 TiSi2(s)", "times": "2", "reaction_energy_eV": {"rev-vdW-DF2": -0.21, "r²SCAN+rVV10": -0.22, "optB88-vdW": -0.13, "RPBE": -0.18}}]}, {"dose": "SiH3N(CH3)2", "sum": "cyclo[CH(Si)CHCHCHCH]* + 7/2 SiH3N(CH3)2(g) → CpH(g) + 7/2 CH3NCH2(g) + 13/2 H2(g) + 9/2 Si*", "steps": [{"step": "cyclo[CH(Si)CHCHCHCH]* → (Cp)* + Si*", "rev-vdW-DF2": [-1.1, 0.1, 11.0, 11.2, 11.4], "r²SCAN+rVV10": [-1.03, 0.14, 10.6, 10.9, 11.1], "optB88-vdW": [-1.08, 0.12, 10.9, 11.1, 11.2], "RPBE": [-0.96, 0.2, 10.0, 10.4, 10.6], "bonds_at_the_saddle": "Si–C 2.02 Å", "log10_prefactor": 12.1}, {"step": "SiH3N(CH3)2(g) → SiH3N(CH3)2*", "times": "7/2", "rev-vdW-DF2": [-1.84, 0.0, 5.0, 4.9, 4.9], "r²SCAN+rVV10": [-1.94, 0.0, 5.0, 4.9, 4.9], "optB88-vdW": [-1.78, 0.0, 5.0, 4.9, 4.9], "RPBE": [-0.63, 0.0, 5.0, 4.9, 4.2]}, {"step": "SiH3N(CH3)2* → SiH2N(CH3)2* + H*", "times": "7/2", "rev-vdW-DF2": [-0.66, 0.0, 13.0, 13.1, 13.1], "r²SCAN+rVV10": [-0.73, 0.01, 13.0, 13.1, 13.1], "optB88-vdW": [-0.63, 0.01, 13.0, 13.1, 13.1], "RPBE": [-0.65, 0.0, 13.0, 13.1, 13.1], "bonds_at_the_saddle": "Si–H 1.87 Å", "log10_prefactor": 13.1}, {"step": "SiH2N(CH3)2* → N(CH3)2* + SiH2*", "times": "7/2", "rev-vdW-DF2": [0.05, 0.29, 10.5, 11.0, 11.3], "r²SCAN+rVV10": [0.09, 0.33, 10.0, 10.6, 11.0], "optB88-vdW": [0.03, 0.3, 10.4, 10.9, 11.3], "RPBE": [-0.1, 0.25, 10.9, 11.3, 11.6], "bonds_at_the_saddle": "N–Si 2.43 Å", "log10_prefactor": 13.5}, {"step": "N(CH3)2* → CH3NCH2* + H*", "times": "7/2", "rev-vdW-DF2": [-0.03, 1.08, 1.3, 3.1, 4.3], "r²SCAN+rVV10": [-0.08, 1.05, 1.7, 3.4, 4.6], "optB88-vdW": [0.04, 1.2, 0.1, 2.1, 3.4], "RPBE": [0.3, 1.47, -2.8, -0.4, 1.4], "bonds_at_the_saddle": "C–H 1.64 Å", "log10_prefactor": 12.6}, {"step": "CH3NCH2* → CH3NCH2(g)", "times": "7/2", "rev-vdW-DF2": [2.22, 2.22, -4.5, -0.5, 2.2], "r²SCAN+rVV10": [2.39, 2.39, -6.3, -2.0, 0.9], "optB88-vdW": [2.22, 2.22, -4.5, -0.5, 2.2], "RPBE": [1.25, 1.25, 5.9, 8.0, 9.5], "log10_prefactor": 19.0}, {"step": "SiH2* → SiH* + H*", "times": "7/2", "rev-vdW-DF2": [0.02, 0.31, 10.5, 11.0, 11.4], "r²SCAN+rVV10": [0.13, 0.35, 10.1, 10.7, 11.1], "optB88-vdW": [0.03, 0.34, 10.2, 10.7, 11.2], "RPBE": [0.09, 0.32, 10.4, 10.9, 11.3], "bonds_at_the_saddle": "Si–H 2.15 Å", "log10_prefactor": 13.7}, {"step": "SiH* → Si* + H*", "times": "7/2", "rev-vdW-DF2": [-0.06, 0.19, 11.5, 11.9, 12.1], "r²SCAN+rVV10": [-0.04, 0.22, 11.2, 11.6, 11.8], "optB88-vdW": [-0.04, 0.22, 11.2, 11.6, 11.8], "RPBE": [-0.04, 0.19, 11.6, 11.9, 12.1], "bonds_at_the_saddle": "Si–H 1.98 Å", "log10_prefactor": 13.5}, {"step": "(Cp)* + H* → CpH*", "rev-vdW-DF2": [0.85, 1.06, 0.7, 2.8, 4.3], "r²SCAN+rVV10": [0.83, 1.09, 0.3, 2.5, 4.0], "optB88-vdW": [0.85, 1.07, 0.6, 2.7, 4.2], "RPBE": [0.82, 1.0, 1.4, 3.4, 4.8], "bonds_at_the_saddle": "C–H 1.11 Å", "log10_prefactor": 12.1}, {"step": "CpH* → CpH(g)", "rev-vdW-DF2": [1.58, 1.58, 1.6, 4.4, 6.3], "r²SCAN+rVV10": [1.64, 1.64, 1.0, 3.9, 5.9], "optB88-vdW": [1.55, 1.55, 1.9, 4.7, 6.6], "RPBE": [0.37, 0.37, 13.0, 13.1, 13.1], "log10_prefactor": 18.3}, {"step": "2 H* → H2*", "times": "13/2", "rev-vdW-DF2": [0.09, 0.53, 7.7, 8.7, 9.4], "r²SCAN+rVV10": [0.08, 0.51, 8.0, 8.9, 9.5], "optB88-vdW": [0.07, 0.58, 7.2, 8.2, 9.0], "RPBE": [0.02, 0.5, 8.0, 8.9, 9.6], "bonds_at_the_saddle": "H–H 1.12 Å", "log10_prefactor": 13.3}, {"step": "H2* → H2(g)", "times": "13/2", "rev-vdW-DF2": [0.39, 0.39, 10.4, 10.9, 11.3], "r²SCAN+rVV10": [0.43, 0.43, 9.9, 10.5, 11.0], "optB88-vdW": [0.38, 0.38, 10.4, 11.0, 11.3], "RPBE": [0.17, 0.17, 12.7, 12.8, 12.9], "log10_prefactor": 14.3}]}]}, "competing_reactions": {"fastest_steps_of_each_reactant_and_ligand": {"TiCpCl3*": [{"step": "TiCpCl3* → TiCpCl2* + Cl*", "values": "as above"}, {"step": "TiCpCl3* + Si* → TiCpCl2* + SiCl*", "rev-vdW-DF2": [-0.46, 0.63, 5.4, 6.6, 7.4], "r²SCAN+rVV10": [-0.61, 0.69, 4.7, 6.0, 6.9], "optB88-vdW": [-0.46, 0.65, 5.2, 6.4, 7.3], "RPBE": [-0.84, 0.57, 6.0, 7.1, 7.8], "bonds_at_the_saddle": "Ti–Cl 3.85 Å, Cl–Si 2.70 Å", "log10_prefactor": 12.1}, {"step": "TiCpCl3* → TiCl3* + (Cp)*", "note": "Its top is the highest of several saddles.", "rev-vdW-DF2": [-1.58, 1.11, 1.9, 3.9, 5.3], "r²SCAN+rVV10": [-1.63, 1.2, 0.9, 3.1, 4.6], "optB88-vdW": [-1.57, 1.12, 1.8, 3.7, 5.1], "RPBE": [-1.74, 1.23, 0.6, 2.8, 4.4], "bonds_at_the_saddle": "Ti–C 3.60 Å", "log10_prefactor": 13.6}, {"step": "TiCpCl3* → TiCpCl3(g)", "rev-vdW-DF2": [2.83, 2.83, -11.2, -6.2, -2.6], "r²SCAN+rVV10": [2.91, 2.91, -12.2, -6.9, -3.3], "optB88-vdW": [2.86, 2.86, -11.6, -6.5, -2.9], "RPBE": [0.94, 0.94, 8.9, 10.4, 11.5], "log10_prefactor": 18.7}], "SiH3N(CH3)2*": [{"step": "SiH3N(CH3)2* → SiH2N(CH3)2* + H*", "values": "as above"}, {"step": "SiH3N(CH3)2* → N(CH3)2* + SiH3*", "rev-vdW-DF2": [-0.54, 0.11, 11.7, 11.9, 12.1], "r²SCAN+rVV10": [-0.56, 0.13, 11.5, 11.7, 11.9], "optB88-vdW": [-0.54, 0.06, 12.3, 12.4, 12.5], "RPBE": [-0.73, 0.08, 12.0, 12.2, 12.3], "bonds_at_the_saddle": "N–Si 2.18 Å", "log10_prefactor": 12.9}, {"step": "SiH3N(CH3)2* → SiH3N(CH3)2(g)", "rev-vdW-DF2": [1.84, 1.84, -0.9, 2.4, 4.7], "r²SCAN+rVV10": [1.94, 1.94, -2.0, 1.5, 4.0], "optB88-vdW": [1.78, 1.78, -0.2, 3.0, 5.2], "RPBE": [0.63, 0.63, 12.0, 13.1, 13.1], "log10_prefactor": 18.6}], "(Cp)*": [{"step": "(Cp)* → cyclo[CCHCHCHCH]* + H*", "rev-vdW-DF2": [0.13, 1.44, -1.1, 1.3, 2.9], "r²SCAN+rVV10": [0.13, 1.53, -2.1, 0.5, 2.3], "optB88-vdW": [0.15, 1.53, -2.1, 0.5, 2.3], "RPBE": [0.32, 1.64, -3.3, -0.5, 1.4], "bonds_at_the_saddle": "C–H 1.67 Å", "log10_prefactor": 13.9}]}, "the_precursor_alone": {"about": "One dose and purge of the precursor on the clean face at 400 °C, in rev-vdW-DF2's simulation.", "gases_given_off_less_taken_up_per_nm2": {"TiCpCl3(g)": -2.9, "H2(g)": 2.1, "TiCl4(g)": 1.9, "HCl(g)": 0.03}, "left_on_each_nm2": {"Si*": 3.8, "cyclo[CCCHCHCH]*": 1.1, "TiCpCl*": 0.98, "C2*": 0.79, "cyclo[CH(Si)CHCHCHCH]*": 0.34, "CCHC*": 0.12}, "one_of_its_routes": "TiCpCl3(g) → 1/3 TiCpCl* + 2/3 TiCl4(g) + 2/3 cyclo[CCCHCHCH]* + 2/3 H2(g)", "steps": [{"step": "TiCpCl3(g) → TiCpCl3*", "values": "as above"}, {"step": "TiCpCl3* → TiCpCl2* + Cl*", "values": "as above"}, {"step": "TiCpCl2* → TiCpCl* + Cl*", "times": "1/3", "rev-vdW-DF2": [-0.24, 0.58, 6.6, 7.7, 8.5], "r²SCAN+rVV10": [-0.2, 0.6, 6.5, 7.6, 8.4], "optB88-vdW": [-0.22, 0.56, 6.9, 7.9, 8.6], "RPBE": [-0.25, 0.52, 7.3, 8.3, 9.0], "bonds_at_the_saddle": "Ti–Cl 3.76 Å", "log10_prefactor": 12.8}, {"step": "TiCpCl2* → TiCl2* + (Cp)*", "times": "2/3", "values": "as above"}, {"step": "(Cp)* → cyclo[CCHCHCHCH]* + H*", "times": "2/3", "values": "as above"}, {"step": "cyclo[CCHCHCHCH]* → cyclo[CCCHCHCH]* + H*", "times": "2/3", "rev-vdW-DF2": [0.05, 0.95, 4.8, 6.3, 7.3], "r²SCAN+rVV10": [0.01, 0.94, 4.9, 6.4, 7.4], "optB88-vdW": [0.09, 1.03, 3.9, 5.5, 6.7], "RPBE": [0.23, 1.13, 2.9, 4.7, 6.0], "bonds_at_the_saddle": "C–H 1.44 Å", "log10_prefactor": 14.6}, {"step": "TiCl2* + Cl* → TiCl3*", "times": "2/3", "rev-vdW-DF2": [0.17, 0.89, 2.9, 4.5, 5.7], "r²SCAN+rVV10": [0.11, 0.93, 2.4, 4.1, 5.4], "optB88-vdW": [0.17, 0.94, 2.3, 4.0, 5.3], "RPBE": [0.16, 1.04, 1.3, 3.2, 4.6], "bonds_at_the_saddle": "Ti–Cl 3.29 Å", "log10_prefactor": 12.3}, {"step": "TiCl3* + Cl* → TiCl4*, with no saddle by assumption", "times": "2/3", "note": "Many starts of TiCl4* fell apart as they relaxed on the learned potential PET-MAD, so the simulation lets it split and rejoin with no saddle, beside any path that has one. DFT didn't test that.", "reaction_energy_eV": {"rev-vdW-DF2": 1.0, "r²SCAN+rVV10": 1.05, "optB88-vdW": 1.11, "RPBE": 1.45}}, {"step": "TiCl4* → TiCl4(g)", "times": "2/3", "rev-vdW-DF2": [3.29, 3.29, -16.9, -11.0, -6.9], "r²SCAN+rVV10": [3.49, 3.49, -19.1, -12.8, -8.4], "optB88-vdW": [3.26, 3.26, -16.6, -10.7, -6.6], "RPBE": [1.53, 1.53, 1.8, 4.4, 6.3], "log10_prefactor": 17.9}, {"step": "2 H* → H2*", "times": "2/3", "values": "as above"}, {"step": "H2* → H2(g)", "times": "2/3", "values": "as above"}]}, "by_thermodynamics": {"about": "Each reactant's most favourable overall reaction by itself or with the film, whatever its rate, among the calculated solids and this network's gases, by rev-vdW-DF2's free energy at 300 °C.", "TiCpCl3": {"reaction": "19/12 TiSi2(s) + TiCpCl3(g) → 19/6 SiC(s) + 11/6 TiC(s) + 3/4 TiCl4(g) + 5/2 H2(g)", "electronic energy, and free energy at 200, 300 and 400 °C with each gas at 1 bar, in eV": {"rev-vdW-DF2": [-2.31, -3.86, -4.05, -4.25], "r²SCAN+rVV10": [-2.66, -4.21, -4.41, -4.6], "optB88-vdW": [-2.83, -4.38, -4.57, -4.77], "RPBE": [-0.76, -2.31, -2.51, -2.7]}, "agreement": "The functionals agree on the sign at 300 °C, where they differ by up to 2.06 eV, or 53% of its mean size."}, "SiH3N(CH3)2": {"reaction": "TiSi2(s) + SiH3N(CH3)2(g) → 2 SiC(s) + TiN(s) + Si(s) + 9/2 H2(g)", "electronic energy, and free energy at 200, 300 and 400 °C with each gas at 1 bar, in eV": {"rev-vdW-DF2": [-2.28, -4.56, -4.89, -5.23], "r²SCAN+rVV10": [-2.39, -4.68, -5.0, -5.34], "optB88-vdW": [-2.63, -4.92, -5.25, -5.58], "RPBE": [-0.94, -3.23, -3.56, -3.9]}, "agreement": "The functionals agree on the sign at 300 °C, where they differ by up to 1.69 eV, or 36% of its mean size."}}, "decomposition_in_the_gas": {"method": "Single points in Gaussian bases in our DFT code, on PBE0-D3(BJ) structures, for the single steps that a search with the learned potential OrbMol-v2 found likeliest. Saddles have transition-state theory's rates, and bonds that break without one a ceiling, from rejoining at every collision. The rates are for 10 Pa of the vapour in 100 Pa of N2, and are forward ones alone, so less is lost where the products rejoin. Surfaces, chains and routes of several steps aren't counted, and can be far faster. Against 5 measured rates of silanes' and aluminium alkyls' eliminations at high pressure, the rates were off by a mean factor of 18.1 in ωB97M-V, 19.8 in PBE0-D3(BJ) and 86.0 in r²SCAN-D4. As free-energy barriers, in ωB97M-V, 8 differences between them of over 0.2 eV (0.68 on average) were 29% off, and 100% had the right sign. So ωB97M-V missed our pass mark (tenfold, with differences under 50% off and 85% right in sign). No transition metal's rate was checked, nor the slowing at low pressure. These rates aren't in the simulation.", "TiCpCl3": {"fastest_at_400_°C": "TiCpCl3 → TiCl3 + Cp", "doubts": ["Some of these results are doubtful; see the notes after them."], "log10 of a ceiling on the calculated channels' forward rate per second at 200, 300 and 400 °C": {"ωB97M-V": [-12.3, -6.8, -3.0], "PBE0-D3(BJ)": [-13.6, -7.9, -3.9], "r²SCAN-D4": [-15.0, -9.1, -4.9], "ωB97M(2)": [-17.0, -10.7, -6.3], "CCSD(T)": [-16.8, -10.5, -6.1]}, "notes_on_the_results": {"doubts": ["ωB97M-V's energy of TiCpCl3 → TiCl3 + Cp is 40 kJ/mol below CCSD(T)'s 346 (both electronic), so the main value is unsure."]}}, "SiH3N(CH3)2": {"fastest_at_400_°C": "SiH3N(CH3)2 → SiHN(CH3)2 + H2", "log10 of the calculated channels' forward rate per second at 200, 300 and 400 °C": {"ωB97M-V": [-14.8, -9.8, -6.3], "PBE0-D3(BJ)": [-13.4, -8.7, -5.3], "r²SCAN-D4": [-12.9, -8.3, -4.9], "ωB97M(2)": [-15.8, -10.6, -7.0], "CCSD(T)": [-15.0, -10.0, -6.5]}}}}, "simulated_growth": {"about": "Simulated every 25 °C. Growth is the metal's atoms a nm² in the last cycle, and counts from 0.15. It's unlimited, as in chemical vapour deposition, if it's over 30 or if a dose of the precursor by itself still deposits over a quarter as much after 200 to 1,900 s of it, on the shared steps, which lack any traps or routes that this cycle's add. That deposit may then still be changing, by tenfold or more. What one reactant deposits otherwise is named at about that share, and etching is a net loss of the metal. Such rates assume an endless supply of gas. Self-limited growth needn't be saturated, since the cycle may clear the residues that stop a reactant by itself. A window is where growth is self-limited, the metal's share of the deposit is within 9 at.% of the film's, the precursor doesn't go on depositing with its residues, and no foreign solid is named. One is named only if it's favoured at the end of every dose (in unlimited growth, of the precursor's), among the elements and the incomplete set of compounds, nearly all binary, that were calculated. The face also has to hold over one atom a nm² of each of its foreign elements, even if only in whole ligands, so a solid may be favoured within a window too. Of several, the one that gains most for each of its atoms is named, though another may be more stable. All four functionals put every checked deposition from a halide, a carbonyl or RuO4 too far uphill, by about half of its enthalpy's mean size, so a lack of growth, or etching, may be false even where they agree.", "doubt": "The precursor's carbon has no sink in the model's main runs, so any that stays shuts the face, and limits the growth by assumption. A lack of deposition by the precursor alone, or a window's upper end, is therefore no sign that it's stable. In the other limit, if its carbon can also become graphite with no barrier, which may be too easy, the precursor alone first goes on depositing at 425 °C in rev-vdW-DF2. Only bare C atoms and chains become graphite, so any other fragments can jam the face, and delay that by over 100 K. Near or below the simulated amounts of Si*, DFT's layers rebuild the face or react, so their saturation is unsure, and a real face may go on reacting.", "rev-vdW-DF2": {"outcomes": {"50 to 150 °C": "no growth of TiSi2, with solid SiC favoured", "175 to 200 °C": "no growth of TiSi2, with solid Si3N4 favoured", "225 to 250 °C": "no growth of TiSi2, with solid SiC favoured", "275 °C": "no growth of TiSi2, with solid Si3N4 favoured", "300 to 450 °C": "no growth of TiSi2, with solid SiC favoured", "475 to 575 °C": "no growth of TiSi2, with solid C favoured", "600 to 650 °C": "no growth of TiSi2, with solid SiC favoured"}, "°C": [100, 150, 200, 250, 300, 350, 400], "Ti in a cycle": [0, 0, 0, 0, 0, 0, 0], "Si in a cycle": [0, 0, 0, 0, 0, 0, 0], "Ti from the precursor alone, with no sink for its carbon": [0, 0, 0, 0, 0, 0.0098, 0], "Ti from the precursor alone, if its residues can form solids, and its carbon graphite, with no barrier": [0, 0, 0, 0, 0, 0, 0.092], "C left in broken ligands by its first dose": [0.033, 1.7, 3.6, 5.9, 6.2, 8.1, 9.8], "at_400_°C_where_the_cycles_give_no_growth": {"left_on_each_nm2": {"Si*": 15, "C2*": 8.1}, "most_limiting_step": "The face is still slowly filling with C, of which the doses remove less than they bring."}}, "r²SCAN+rVV10": {"outcomes": {"50 °C": "no growth of TiSi2, with solid Si3N4 favoured", "75 to 175 °C": "no growth of TiSi2, with solid SiC favoured", "200 °C": "no growth of TiSi2, with solid Si3N4 favoured", "225 °C": "no growth of TiSi2, with solid SiC favoured", "250 to 375 °C": "no growth of TiSi2, with solid Si3N4 favoured", "400 to 500 °C": "no growth of TiSi2, with solid SiC favoured", "525 °C": "no growth of TiSi2, with solid C favoured", "550 to 650 °C": "no growth of TiSi2, with solid SiC favoured"}, "°C": [100, 150, 200, 250, 300, 350, 400], "Ti in a cycle": [0, 0, 0, 0, 0, 0, 0], "Si in a cycle": [0, 0, 0, 0, 0, 0, 0], "Ti from the precursor alone, with no sink for its carbon": [0, 0, 0, 0, 0, 0, 0.017], "Ti from the precursor alone, if its residues can form solids, and its carbon graphite, with no barrier": [0, 0, 0, 0, 0, 0, 0.013], "C left in broken ligands by its first dose": [0, 0.014, 3.9, 3.8, 5.3, 4.9, 6.3], "at_400_°C_where_the_cycles_give_no_growth": {"left_on_each_nm2": {"Si*": 14, "C2*": 8.1, "N*": 0.67}, "most_limiting_step": "The face is still slowly filling with C, of which the doses remove less than they bring."}}, "optB88-vdW": {"outcomes": {"50 to 150 °C": "no growth of TiSi2, with solid SiC favoured", "175 to 225 °C": "no growth of TiSi2, with solid Si3N4 favoured", "250 to 450 °C": "no growth of TiSi2, with solid SiC favoured", "475 to 525 °C": "no growth of TiSi2, with solid C favoured", "550 to 650 °C": "no growth of TiSi2, with solid SiC favoured"}, "°C": [100, 150, 200, 250, 300, 350, 400], "Ti in a cycle": [0, 0, 0, 0, 0, 0.0075, 0], "Si in a cycle": [0, 0, 0, 0, 0, 0.015, 0], "Ti from the precursor alone, with no sink for its carbon": [0, 0, 0, 0, 0, 0, 0.017], "Ti from the precursor alone, if its residues can form solids, and its carbon graphite, with no barrier": [0, 0, 0, 0, 0, 0, 0.085], "C left in broken ligands by its first dose": [0.049, 2.3, 2.8, 6.7, 6.0, 7.6, 8.6], "at_400_°C_where_the_cycles_give_no_growth": {"left_on_each_nm2": {"Si*": 14, "C2*": 8.1, "N*": 0.098}, "most_limiting_step": "None was found within a few cycles, but making CHC* + H* → C2H2* ten times faster both ways helps later. Over the last 20 of 200 more cycles the mean growth is 1.5e-05 with that haste, and 6.3e-06 without. No other step was followed so long."}}, "RPBE": {"outcomes": {"50 °C": "no growth of TiSi2", "75 to 300 °C": "no growth of TiSi2, with solid SiC favoured", "325 to 650 °C": "no growth of TiSi2, with solid C favoured"}, "°C": [100, 150, 200, 250, 300, 350, 400], "Ti in a cycle": [0, 0, 0, 0, 0, 0.005, 0], "Si in a cycle": [0, 0, 0, 0, 0, 0.01, 0], "Ti from the precursor alone, with no sink for its carbon": [0, 0, 0, 0, 0, 0, 0.027], "Ti from the precursor alone, if its residues can form solids, and its carbon graphite, with no barrier": [0, 0, 0, 0, 0, 0, 0.029], "still_changing_in_the_last_cycle": "375 and 500 °C", "C left in broken ligands by its first dose": [0, 0.3, 0.069, 0.21, 2.3, 4.5, 5.1], "at_400_°C_where_the_cycles_give_no_growth": {"left_on_each_nm2": {"Si*": 14, "C2*": 4.5, "CCHC*": 0.97}, "most_limiting_step": "The face is still slowly filling with C, of which the doses remove less than they bring."}}, "rev-vdW-DF2, if every adsorbate crowds every other": {"50 to 100 °C": "no growth of TiSi2", "125 to 175 °C": "no growth of TiSi2, with solid SiC favoured", "200 to 250 °C": "no growth of TiSi2", "275 to 375 °C": "no growth of TiSi2, with solid SiC favoured", "400 to 650 °C": "no growth of TiSi2"}, "rev-vdW-DF2, if a metal atom can join or leave the film with one halogen, as at a kink": {"50 to 150 °C": "no growth of TiSi2, with solid SiC favoured", "175 to 200 °C": "no growth of TiSi2, with solid Si3N4 favoured", "225 to 450 °C": "no growth of TiSi2, with solid SiC favoured", "475 to 575 °C": "no growth of TiSi2, with solid C favoured", "600 to 650 °C": "no growth of TiSi2, with solid SiC favoured"}}, "one_simulated_cycle": {"about": "Cycle 100 of rev-vdW-DF2's simulation at 400 °C, on each nm². Only the largest amounts are given.", "doses": [{"dose": "TiCpCl3", "gases_given_off_less_taken_up": {}, "left_after_its_purge": {"Si*": 15, "C2*": 8.1}, "change_in_solids": {}}, {"dose": "SiH3N(CH3)2", "gases_given_off_less_taken_up": {}, "left_after_its_purge": {"Si*": 15, "C2*": 8.1}, "change_in_solids": {}}]}, "simulated_window_up_to_400_°C": {"rev-vdW-DF2": "none", "r²SCAN+rVV10": "none", "optB88-vdW": "none", "RPBE": "none", "agreement": "No functional has one.", "rev-vdW-DF2, if every adsorbate crowds every other": "none", "rev-vdW-DF2, if the steps whose tops weren't found have no barrier": "none", "rev-vdW-DF2, if a metal atom can join or leave the film with one halogen, as at a kink": "none"}}